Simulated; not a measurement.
{"formula": "LiSn2As3", "space_group": "Cc", "property": "relaxed structure and formation energy", "method": {"name": "r²SCAN+rVV10", "program": "dft"}, "notes": ["A learned potential took the relaxation's first steps, and DFT finished it. No distortion of lower symmetry was looked for, except any that an order of spins or orbitals brings, so the crystal may be unstable against one.", "The values with spin–orbit coupling rest on a further run, with no atom moved. All the others leave it out.", "The hull is built from a list of measured and predicted phases of these elements, in the same method. Most of those were relaxed by a learned potential and then loosely by DFT, which in a few left the potential's cell as it was.", "A label such as Sn1 counts that element's sites, in the structure's order.", "The formation energy is relative to bcc Li, grey Sn and grey As.", "Our list of phases has no other structure of this formula, so none was compared."], "caution": "Some of these results are doubtful; see the notes after them.", "structure": {"cell": {"a": 7.254, "b": 12.748, "c": 7.249, "beta": 108.88}, "sites": [["Li", "4a", 0, 0.0778, 0], ["Sn", "4a", 0.0069, 0.251, 0.5081], ["Sn", "4a", 0.03, 0.4165, 0.0096], ["As", "4a", 0.3695, 0.079, 0.1255], ["As", "4a", 0.3929, 0.2556, 0.6225], ["As", "4a", 0.4024, 0.417, 0.1415]], "relaxed_in": "r²SCAN+rVV10", "before_relaxation": {"source": "a calculated one from the Alexandria database", "space_group": "Cc", "cell": {"a": 7.36, "b": 12.947, "c": 7.367, "beta": 108.92}, "sites": [["Li", "4a", 0, 0.0785, 0], ["Sn", "4a", 0.0087, 0.251, 0.5101], ["Sn", "4a", 0.0315, 0.4171, 0.0112], ["As", "4a", 0.3699, 0.0794, 0.1269], ["As", "4a", 0.3952, 0.2554, 0.6245], ["As", "4a", 0.4046, 0.4176, 0.1425]]}}, "values": {"formation_energy_eV_per_atom": -0.257, "energy_above_hull_meV_per_atom": 4, "cohesive_energy_eV_per_atom": 3.21, "band_gap_eV": 0.61, "gap_is_direct": true, "least_direct_gap_eV": 0.61, "density_g_per_cm3": 4.91, "volume_Å3_per_atom": 26.43, "magnetic_order": "none", "formation_energy_with_spin_orbit_eV_per_atom": -0.256, "band_gap_with_spin_orbit_eV": 0.57, "least_direct_gap_with_spin_orbit_eV": 0.57, "dimensions_of_bonding": 3, "is_polar": true, "nearest_neighbours_Å": {"Li–As": 2.46, "Sn–As": 2.56}, "neighbours": {"Li": "4 As at 2.46 to 2.54 Å [LiAs₄ tetrahedron, angles 105 to 116°]", "Sn1": "4 As (1 at 2.56, 1 at 2.64 and 2 at 2.65 Å) [SnAs₄ tetrahedron, angles 106 to 112°]", "Sn2": "4 As (1 at 2.56, 1 at 2.64 and 2 at 2.65 Å) [SnAs₄ tetrahedron, angles 103 to 116°]", "As1": "1 Li at 2.54 Å and 3 Sn (2 at 2.64 and 1 at 2.65 Å)", "As2": "1 Li at 2.52 Å and 3 Sn at 2.65 Å", "As3": "2 Li at 2.46 and 2.50 Å and 2 Sn at 2.56 Å"}, "lowest_mixture_of_other_formulas": [{"formula": "LiSn2As2", "space_group": "R-3m", "share_of_atoms": 0.595, "formation_energy_eV_per_atom": -0.311, "structure_is_from": "our own calculations"}, {"formula": "SnAs3", "space_group": "R-3m", "share_of_atoms": 0.286, "formation_energy_eV_per_atom": -0.059, "structure_is_by_analogy": true}, {"formula": "Li2SnAs2", "space_group": "I4_1/acd", "share_of_atoms": 0.119, "formation_energy_eV_per_atom": -0.498, "structure_is_by_analogy": true}], "energy_above_that_mixture_meV_per_atom": 4}, "notes_on_the_results": {"notes": ["With a gap as narrow as this crystal's, r²SCAN+rVV10 can put the wrong valley lowest, as it does in Ge.", "Through its 4 As, Li shares corners with 2 Li (Li–As–Li 113°) and 10 Sn. Through its 4 As, each Sn shares corners with 5 Li and 7 Sn (Sn–As–Sn 104 to 110°).", "The relaxed crystal is itself among the listed phases, one from Alexandria.", "No moments survive from a start with parallel spins.", "The band gap is direct, at Γ.", "At its size, the gap in r²SCAN+rVV10 is typically 20 to 40% too narrow, by our tests, and can be under half the real one."], "on_the_method": {"known_error": "On compounds with a large volume per atom in our tests, it missed measured formation enthalpies by 0.06 eV per atom and volumes by 1.7% on average. Its competing phases and elements may have used any of our builds. Put on one zero, their energies agreed within 0.13 meV per atom in nine of ten, but about one magnetic run in fifty ended in another state."}}, "run_times": {"relaxation_and_ground_state": ["The learned potential PET-MAD, first guess at the structure, which DFT may not use (12 atoms): 15 s on 4 vCPUs (AMD EPYC).", "r²SCAN+rVV10 single point, 3 runs (12 atoms): from 11 s (36 k-points) to 34 s (30 k-points, spin-polarised) on 4 vCPUs (Intel Xeon), summing to 76 s.", "r²SCAN+rVV10 relaxation (12 atoms, 4×4×4 k-mesh, 7 steps): 52 s on 4 vCPUs (Intel Xeon 6975P-C).", "r²SCAN+rVV10 single point with band energies (12 atoms, 80 k-points, bands at 129 k-points): 3 s on one H100 GPU.", "r²SCAN+rVV10 single point with band energies (12 atoms, 80 k-points, bands at 5 k-points): 31 s on 4 vCPUs (Intel Xeon Platinum 8375C).", "r²SCAN+rVV10+SOC single point with band energies (12 atoms, 36 k-points, bands at 10 k-points): 23 s on 16 vCPUs (AMD EPYC).", "Together these used 18 vCPU-minutes and 3 s of an H100."]}}